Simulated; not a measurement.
{"formula": "Na3La2SmS6", "space_group": "C2/m", "property": "band gap", "method": {"name": "HSE06, without phonons or spin–orbit coupling", "program": "our DFT code", "known_error": "In our tests on six semiconductors with 4f electrons in the core, HSE06's gap was narrower than the measured one, mostly an edge of absorption, by 0.35 eV on average and by up to 0.6."}, "notes": ["HSE06's band edges were sought on its k-mesh, at points where the ground state's bands lie at or near their edges, and where its own levels pointed to a narrower gap. So a place that symmetry doesn't fix is usually taken from those bands, and is only rough.", "Real 4f levels can lie within the gap, and absorb light below it.", "Coordinates of k are in the reciprocal axes of the conventional cell.", "The remaining notes are on the crystal's structure and ground state.", "Sm is calculated as trivalent, with its 4f electrons held in the core, so their moment and levels are left out. Its PAW file is pslibrary's, regenerated with an added f projector that was set by agreement with VASP.", "Sm's empty 4f level may really lie below the conduction band, and narrow the gap."], "values": {"band_gap_eV": 3.25, "gap_type": "indirect", "valence_top_at": "near k = (0, 0.41, 0)", "conduction_bottom_at": "zone-boundary point k = (0, 1, 0)", "least_direct_gap_eV": 3.47, "least_direct_gap_at": "zone-boundary point k = (0.5, 0.5, −0.5)"}, "structure": {"cell": {"a": 7.194, "b": 12.465, "c": 6.987, "beta": 110.08}, "sites": [["Na", "2a", 0, 0, 0], ["Na", "4g", 0, 0.3342, 0], ["La", "4h", 0, 0.1668, 0.5], ["Sm", "2d", 0, 0.5, 0.5], ["S", "4i", 0.2529, 0, 0.7365], ["S", "8j", 0.2423, 0.3371, 0.7382]], "relaxed_in": "r²SCAN+rVV10", "starting_structure": "a calculated one from the Alexandria database"}, "ground_state": {"method": "r²SCAN+rVV10", "program": "our DFT code", "energy_above_hull_meV_per_atom": 2, "band_gap_eV": 2.73, "magnetic_order_without_4f_moments": "none"}, "notes_on_the_results": {"notes": ["At their nearest, the two edges' k-points lie 0.30 Å⁻¹ apart."]}, "run_times": {"this_property": ["Our DFT code, HSE06 single point with band energies (12 atoms, 36 k-points, bands at 4 k-points): 1.8 min on 16 vCPUs (Intel Xeon)."]}}